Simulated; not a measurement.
{"formula": "HgBeSe2", "space_group": "P-4m2", "property": "electronic permittivity and Born charges", "method": {"name": "HSE06 perturbation theory, with the ions held, on the structure from r²SCAN", "program": "dft", "known_error": "In our tests of HSE06 on 19 crystals without moments, the electronic permittivity was typically 2% from the measured one, and at worst 35% too low."}, "notes": ["The indices and the reflectance, at normal incidence, hold well below the gap and above the vibrations, and the polarisability is by Clausius and Mossotti's relation. A single permittivity is a mean over directions, and the single index and the reflectance follow from the mean electronic permittivity. The principal indices are listed lowest first, and the birefringence is their spread.", "Tensors have x along a and y in the plane of a and b, and a Born tensor is that of the atom at its site's listed position, with a row for each direction of the field.", "The structure's stability wasn't tested in HSE06.", "The values leave out spin–orbit coupling."], "caution": "Some of these results are doubtful; see the notes after them.", "values": {"electronic_permittivity": 7.49, "refractive_index": 2.74, "principal_refractive_indices": [2.709, 2.709, 2.791], "birefringence": 0.082, "reflectance_below_the_gap": 0.216, "electronic_polarisability_Å3_per_formula_unit": 14.8, "electronic_permittivity_tensor": [[7.34, 0, 0], [0, 7.34, 0], [0, 0, 7.79]], "born_charges_e": [{"site": "Hg", "mean": 2.66, "tensor": [[2.57, 0, 0], [0, 2.57, 0], [0, 0, 2.82]]}, {"site": "Be", "mean": 1.76, "tensor": [[1.87, 0, 0], [0, 1.87, 0], [0, 0, 1.55]]}, {"site": "Se", "mean": -2.21, "tensor": [[-2.32, 0, 0], [0, -2.13, 0], [0, 0, -2.18]]}]}, "structure": {"cell": {"a": 3.915, "c": 5.918}, "sites": [["Hg", "1a", 0, 0, 0], ["Be", "1c", 0.5, 0.5, 0.5], ["Se", "2g", 0, 0.5, 0.3015]], "relaxed_in": "r²SCAN", "starting_structure": "a calculated one from the Open Quantum Materials Database"}, "ground_state": {"method": "r²SCAN", "program": "dft", "energy_above_hull_meV_per_atom": 78, "magnetic_order": "none"}, "notes_on_the_results": {"notes": ["Where the gap without exact exchange is narrow or closed, as it is here, HSE06's electronic permittivity can be far off.", "The remaining notes are on the crystal's structure and ground state.", "Without spin–orbit coupling, a narrow gap in r²SCAN of a compound of Sb, Te, Hg or Tl can be too wide as well as too narrow."]}, "run_times": {"this_property": ["HSE06 single point (4 atoms, 96 k-points): 13 s on 16 vCPUs (Intel Xeon).", "HSE06 DFPT permittivity and Born charges with their ground state (4 atoms, 96 k-points, 800-point non-uniform k-mesh for the field's response in a reduced basis, 18-point k-mesh for the exact exchange in that response): 6.4 min on 16 vCPUs (Intel Xeon).", "Together these used 1.8 vCPU-hours."]}}